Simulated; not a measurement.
{"formula": "Mo0.75Cr0.25P4", "space_group": "C2/c", "property": "random alloy", "of": {"alloy": "Mo1-xCrxP4", "x": 0.25}, "method": {"name": "r²SCAN on a special quasirandom cell of 80 atoms, at 0 K and without the entropy of mixing", "program": "The DFT code, and icet 4.0 for the arrangement", "known_error": "We have no test on such alloys, and in our tests on eight alloys of two metals, the mixing energy missed the measured or fitted one by 17 meV per atom on average, and by 48 in Cu–Au."}, "notes": ["In our tests two codes' mixing energies differed by up to 1.3 meV per atom, which here would be 0.03 eV in the interaction parameter.", "In our tests on metals, r²SCAN made strong magnets' moments 14% too large on average, and gave moments to many that have no magnetic order, which can also shift a mixing energy.", "Without a U, r²SCAN's gap in a compound with moments on an open d shell can be several times too narrow, or missing.", "The cell holds only 4 Cr atoms, so it is a rough stand-in for a random alloy.", "The distances are means over each shared site's 6 nearest atoms.", "r²SCAN puts the magnetic metals Cr, Fe and Co too low in energy beside many of their compounds, so one that has been made can seem unstable, most of all where that element is among its competing phases. In our tests, the formation energies of CoSb, Co₂P, Zr₂Co, HfCo₂, FeGe, FeSi and Cr₃Si lay about 0.1 to 0.2 eV per atom above measured ones, but those of Pt's alloys with Cr or Fe (CrPt₃, FePt, FePt₃ and Fe₃Pt) lay about as far below."], "structure": {"cell": {"a": 5.292, "b": 11.073, "c": 5.854, "beta": 110.82}, "sites": [[{"Mo": 0.75, "Cr": 0.25}, "4e", 0, 0.0609, 0.25], ["P", "8f", 0.2231, 0.2769, 0.8109], ["P", "8f", 0.2223, 0.4081, 0.3177]], "relaxed_in": "r²SCAN", "starting_structure": "one between the relaxed MoP4 and CrP4, both begun in the structure of MoP4, which is a measured one from the Crystallography Open Database"}, "values": {"mixing_energy_meV_per_atom": 11.6, "interaction_parameter_eV_per_shared_site": 0.31, "formation_energy_eV_per_atom": -0.364, "net_spin_moment_μB_per_atom": 0.0, "mean_sizes_of_spin_moments_in_atomic_spheres_μB": {"Cr": 0.95, "Mo": 0.07}, "density_g_per_cm3": 4.33, "volume_Å3_per_atom": 16.03, "volume_above_vegards_law_percent": -0.4, "mean_nearest_neighbour_distances_Å": {"Mo–P": 2.43, "Cr–P": 2.36}}, "ground_state": {"method": "r²SCAN", "program": "dft", "energy_above_hull_meV_per_atom": 12}, "notes_on_the_results": {"notes": ["The cell has no gap in r²SCAN, so HSE06 wasn't run.", "The mixing energy takes the end members on the cell's own k-points, and would be 11.6 meV per atom with them on their usual meshes. In our tests on small cells of metals, the k-points left errors of up to 4 meV per atom in the mixing energy.", "The cell's spins were started in the antiferromagnetic order that was found for CrP4. No other start was tried, so a lower state may exist, and a real alloy's spins may be disordered. The mixing energy is taken from each end member's own lowest state, which for MoP4 has no moments.", "The structure is the supercell's average, in MoP4's symmetry, and the atoms lie up to 0.12 Å from its sites. A learned potential took the relaxation's first steps, and DFT finished it.", "The formation energy is relative to antiferromagnetic bcc Cr, bcc Mo and black P (measured enthalpies usually start from red P or else from white P, which lies higher)."]}, "run_times": {"this_property": ["The learned potential PET-MAD, first guess at the structure, which DFT may not use (10 atoms): 9 s on 4 vCPUs (Intel Xeon).", "r²SCAN single point, 2 runs (10 atoms): 9 s (60 k-points, spin-polarised) and 10 s (240 k-points, light settings) on 4 vCPUs (AMD EPYC).", "r²SCAN single point, 2 runs (10 atoms): 9 s (600 k-points) and 9 s (240 k-points, spin-polarised, light settings) on 16 vCPUs (AMD EPYC).", "r²SCAN relaxation, 2 runs (10 atoms): 8 s (108 k-points, 6 steps) and 9 s (240 k-points, 4 steps) on 16 vCPUs (AMD EPYC).", "r²SCAN single point with band energies, 2 runs (10 atoms, 288 k-points): 13 s (bands at 398 k-points) and 20 s (bands at 1,373 k-points) on 16 vCPUs (AMD EPYC).", "r²SCAN single point with band energies, 2 runs (10 atoms, 288 k-points): 13 s (bands at 17 k-points) and 14 s (bands at 30 k-points) on 4 vCPUs (AMD EPYC).", "The learned potential PET-OMat, first guess at the structure, which DFT may not use (10 atoms): 6 s on 4 vCPUs (AMD EPYC).", "r²SCAN single point, 6 runs (10 atoms): from 6 s (240 k-points, light settings) to 8 s (288 k-points) on 4 vCPUs (AMD EPYC), summing to 40 s.", "r²SCAN single point, 32 runs: from 4 s (10 atoms, 240 k-points, spin-polarised, light settings) to 5.0 min (80 atoms, 80 k-points, spin-polarised) on 16 vCPUs, summing to 11 min.", "r²SCAN relaxation, 8 runs: from 5 s (10 atoms, 120 k-points, 6 steps) to 9.3 min (80 atoms, 36 k-points, spin-polarised, 6 steps) on 16 vCPUs, summing to 11 min.", "r²SCAN single point with band energies, 3 runs (20 atoms, 126 k-points, spin-polarised): from 19 s (bands at 17 k-points) to 28 s (bands at 127 k-points) on 16 vCPUs (Intel Xeon), summing to 72 s.", "The learned potential PET-OMat, relaxations of the shaken end members, with the choice of their supercell (80 atoms): 51 s on 4 vCPUs (AMD EPYC).", "icet and the learned potential PET-OMat, search for a special quasirandom structure, and its relaxation to start DFT from (80 atoms): 26 s on 4 vCPUs (AMD EPYC).", "Together these used 6.7 vCPU-hours.", "Its runs, timed or not, include those on its pure end members."]}}